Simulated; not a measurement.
{"formula": "Zr2FeRu5B2", "space_group": "P4/mbm", "property": "Bader charges", "method": {"name": "r²SCAN, with Bader's analysis of the density", "program": "our DFT code", "known_error": "In our tests on over 100 crystals, our DFT code's and VASP's mean charges of an element differed by 0.01 e in the median, and by about 0.3 e at most, in perchlorates, where our DFT code's match a calculation with all the electrons."}, "notes": ["Sites are numbered by element in the order of the structure's list, and are given only where an element's atoms differ by 0.05 e or more.", "A Bader charge is not an oxidation state: in a salt it's usually smaller, and in an alloy it also counts how the atoms share the space.", "Our own script averages the atoms' charges, and gives any maximum of the density on a bond between two like atoms of a non-metal or metalloid to those atoms.", "Electrons between the atoms, as in an electride, count as an atom's unless the density has a maximum there.", "The remaining notes are on the crystal's structure and ground state.", "r²SCAN can give a metal moments that are too large, or that the real one lacks, and can choose the wrong order."], "values": {"mean_charges_e": {"Zr": 1.7, "Fe": 0.4, "Ru": -0.61, "B": -0.38}, "charges_of_unlike_sites_e": {"Ru1": -0.5, "Ru2": -0.63}, "mean_basin_volumes_Å3": {"Zr": 12.1, "Fe": 11.2, "Ru": 16.2, "B": 7.8}}, "structure": {"cell": {"a": 9.285, "c": 3.065}, "sites": [["Zr", "4g", 0.1756, 0.6756, 0], ["Fe", "2a", 0, 0, 0], ["Ru", "2c", 0, 0.5, 0.5], ["Ru", "8j", 0.0706, 0.214, 0.5], ["B", "4g", 0.3757, 0.8757, 0]], "relaxed_in": "r²SCAN", "starting_structure": "a calculated one from the Materials Project"}, "ground_state": {"method": "r²SCAN", "program": "our DFT code", "energy_above_hull_meV_per_atom": 0, "magnetic_order": "antiferromagnetic"}, "run_times": {"this_property": ["Our DFT code, r²SCAN single point with Bader charges (20 atoms, 324 k-points, spin-polarised): 66 s on 16 vCPUs (AMD EPYC)."]}}